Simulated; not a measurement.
{"formula": "RbK2IBr4", "space_group": "C2/c", "property": "relaxed structure and formation energy", "method": {"name": "r²SCAN+rVV10", "program": "dft"}, "notes": ["A learned potential took the relaxation's first steps, and DFT finished it. No distortion of lower symmetry was looked for, except any that an order of spins or orbitals brings, so the crystal may be unstable against one.", "The values with spin–orbit coupling rest on a further run, with no atom moved. All the others leave it out.", "The hull is built from a list of measured and predicted phases of these elements, in the same method. Most of those were relaxed by a learned potential and then loosely by DFT, which in a few left the potential's cell as it was.", "A label such as K1 counts that element's sites, in the structure's order.", "The formation energy is relative to bcc Rb, bcc K, solid I₂ and solid Br₂.", "Our list of phases has no other structure of this formula, so none was compared.", "The gap of a halide in r²SCAN+rVV10 is typically 25 to 35% too narrow, by our tests."], "structure": {"cell": {"a": 12.606, "b": 14.369, "c": 9.196, "beta": 130.44}, "sites": [["Rb", "4a", 0, 0, 0], ["K", "4b", 0, 0.5, 0], ["K", "4c", 0.25, 0.25, 0], ["I", "4d", 0.25, 0.25, 0.5], ["Br", "8f", 0.0569, 0.2564, 0.5473], ["Br", "8f", 0.2414, 0.4658, -0.0059]], "relaxed_in": "r²SCAN+rVV10", "before_relaxation": {"source": "a calculated one from the Alexandria database", "space_group": "C2/c", "cell": {"a": 12.865, "b": 15.039, "c": 9.458, "beta": 130.28}, "sites": [["Rb", "4a", 0, 0, 0], ["K", "4b", 0, 0.5, 0], ["K", "4c", 0.25, 0.25, 0], ["I", "4d", 0.25, 0.25, 0.5], ["Br", "8f", 0.0624, 0.26, 0.5498], ["Br", "8f", 0.2449, 0.4613, 0.0015]]}}, "values": {"formation_energy_eV_per_atom": -1.435, "energy_above_hull_meV_per_atom": 100, "cohesive_energy_eV_per_atom": 2.69, "band_gap_eV": 1.71, "gap_is_direct": false, "least_direct_gap_eV": 1.79, "density_g_per_cm3": 3.2, "volume_Å3_per_atom": 39.62, "magnetic_order": "none", "formation_energy_with_spin_orbit_eV_per_atom": -1.434, "band_gap_with_spin_orbit_eV": 1.64, "least_direct_gap_with_spin_orbit_eV": 1.69, "dimensions_of_bonding": 3, "is_polar": false, "nearest_neighbours_Å": {"I–Br": 2.74, "K–Br": 3.1, "Rb–Br": 3.26}, "neighbours": {"Rb": "6 Br (2 at 3.26, 2 at 3.58 and 2 at 3.72 Å) [RbBr₆ octahedron, uneven bonds, angles 77 to 103°]", "K1": "6 Br (2 at 3.12, 2 at 3.49 and 2 at 3.54 Å, the nearest two 180° apart) [KBr₆ octahedron, uneven bonds, angles 76 to 104°]", "K2": "6 Br (2 at 3.10, 2 at 3.18 and 2 at 3.60 Å) [KBr₆ octahedron, uneven bonds]", "I": "2 Br at 2.74 Å (180° apart)", "Br1": "1 I at 2.74 Å, 3 K (1 at 3.18, 1 at 3.54 and 1 at 3.60 Å) and 1 Rb at 3.72 Å", "Br2": "3 K (1 at 3.10, 1 at 3.12 and 1 at 3.49 Å) and 2 Rb at 3.26 and 3.58 Å"}, "lowest_mixture_of_other_formulas": [{"formula": "KBr", "space_group": "Fm-3m", "share_of_atoms": 0.5, "formation_energy_eV_per_atom": -1.979, "structure_is_from": "the Materials Project"}, {"formula": "RbIBr2", "space_group": "Pnma", "share_of_atoms": 0.5, "formation_energy_eV_per_atom": -1.09, "structure_is_from": "our own calculations"}], "energy_above_that_mixture_meV_per_atom": 100}, "notes_on_the_results": {"notes": ["No moments survive from a start with parallel spins.", "The band gap is indirect, from the zone-boundary point k = (0, 1, 0) to a point near k = (0.5, 0, −0.5). The least direct gap lies at the zone-boundary point k = (0.5, 0.5, −0.5). Here k is in the reciprocal axes of the conventional cell."], "on_the_method": {"known_error": "On compounds with a large volume per atom in our tests, it missed measured formation enthalpies by 0.06 eV per atom and volumes by 1.7% on average. Its competing phases and elements may have used any of our builds. Put on one zero, their energies agreed within 0.13 meV per atom in nine of ten, but about one magnetic run in fifty ended in another state."}}, "run_times": {"relaxation_and_ground_state": ["The learned potential PET-MAD, first guess at the structure, which DFT may not use (16 atoms): 8 s on 4 vCPUs (AMD EPYC).", "r²SCAN+rVV10 single point (16 atoms, 16 k-points, spin-polarised): 17 s on 16 vCPUs (Intel Xeon).", "r²SCAN+rVV10 single point (16 atoms, 12 k-points): 16 s on 4 vCPUs (Intel Xeon).", "r²SCAN+rVV10 relaxation, 2 runs (16 atoms): 12 s (16 k-points, 6 steps) and 12 s (60 k-points, 2 steps) on 16 vCPUs (Intel Xeon).", "r²SCAN+rVV10 single point with band energies, 2 runs (16 atoms, 16 k-points): 11 s (bands at 63 k-points) and 26 s (bands at 62 k-points) on 16 vCPUs (Intel Xeon).", "r²SCAN+rVV10+SOC single point with band energies (16 atoms, 12 k-points, bands at 11 k-points): 29 s on 16 vCPUs (Intel Xeon).", "Together these used 30 vCPU-minutes."]}}